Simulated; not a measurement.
{"fragment": "H2", "formula": "H2", "covered_by": "(EtCp)*, 2 in the cell, or 1.2 a nm²", "abbreviations": {"EtCp": "ethylcyclopentadienyl, C7H9"}, "face": "Ir(111)", "about": "Part of a network of reactions for the thermal atomic layer deposition of Ir on itself. The slab was cut from the crystal at rev-vdW-DF2's lattice (a = 3.859 Å), and is 11.1 Å thick, with its lowest 67% of atoms held. In rev-vdW-DF2's tests of this slab with Cl, CO and an adatom, a finer k-mesh than the energies' moved an energy of adsorption by up to 0.02 eV (1.0%), a wider cell (where the site was the same) by 0.05 eV (2.3%), and more held layers by 0.06 eV (2.9%), where the percentages are of those energies' mean size.", "method": "Plane-wave PAW DFT in our DFT code. rev-vdW-DF2 made the structures and vibrations, from starts that learned potentials proposed, and r²SCAN+rVV10, optB88-vdW and RPBE are single points on those structures. optB88-vdW is close kin to rev-vdW-DF2, so their agreement shows little. RPBE has no dispersion, so it binds large fragments too weakly, to the slab and to each other. A star marks what is adsorbed. Energies are electronic, with no zero-point energy unless they say so. PET-MAD ran with D3 dispersion. The slab is Ir150, with its lowest 100 atoms held, in a cell of 1.61 nm² by 30 Å, with a dipole correction. Its k-mesh is 2×2 shifted for structures and 3×3 shifted for energies, which are extrapolated from a Gaussian smearing of 0.2 eV. Each energy had a search for lower electronic states. rev-vdW-DF2's also tested for a magnet, and the other methods have spin only where it found one. In a bond or a structure the slab's atoms are marked (s) and the layer's (l), and z is from the slab's highest atom under the layer alone. Atoms count as bonded within 1.22 times the sum of their covalent radii plus 0.1 Å, and hollows of different stacking aren't told apart. Wavenumbers are with the slab held still, so by the reduced mass the stretch of a bond to one of its atoms is too low, by up to about half where that atom is much the lighter. The layer is held still too, so the stretch of a heavy atom's bond to one of its light atoms can be several times too low. The layer's copies are spectators, and whatever the equation names is added to them. Every structure has that same count, which stay whole on the slab but are arranged anew, and its energy is taken against the layer alone, as its own search arranged it, which needn't be the lowest way. What is added can squeeze the spectators into the rest of a small cell, which can cost more than on a wide face at this coverage. Only a metal atom that is added, bare or in a complex, may bond to spectators, and not if one of its ligands is their like. Any other bond to one counts as another species, and so as another step. Whether such a layer would form, or last at a process's temperature, isn't tested here.", "the_layer_alone_in_rev-vdW-DF2": {"copies_by_their_bonds": {"C to 1 Ir (×5)": 2}}, "known_errors": ["Against 9 binding energies of H, O and small molecules on Ru, Rh and Ir, derived from measurements, the mean absolute error was 0.33 eV (29% of the mean size) in rev-vdW-DF2, 0.49 (43%) in r²SCAN+rVV10, 0.33 (29%) in optB88-vdW and 0.29 (25%) in RPBE. In rev-vdW-DF2, all of them were too strong. RPBE's error is mostly that of NH₃ and two alkanes, which it binds too weakly or not at all. In rev-vdW-DF2, 7 differences between them of over 0.2 eV (0.61 on average) were 25% off, and 100% had the right sign. So rev-vdW-DF2 missed our pass mark (0.2 eV and 25%, with differences under 50% off and 85% right in sign). Trends between faces are barely tested. No measured case had a halogen, a precursor or a large ligand, or was on Mo or a compound.", "That check is of clean faces. Among spectators only two values were checked, water's binding among O on Ru and CO's barrier to burning among O on Rh (with 0.44 of a layer, against the measured 0.5), and the mean absolute error was 0.18 eV (20% of the mean size) in rev-vdW-DF2, 0.33 (37%) in r²SCAN+rVV10, 0.18 (21%) in optB88-vdW and 0.27 (30%) in RPBE. These are too few for a pass.", "A lower arrangement may exist. A fragment that is no step's reactant has seldom had such a start.", "Of 161 random states and tops on covered faces, a search twice as long from another seed found one lower by over 0.1 eV for 29 (18%), by 1.12 eV at most, and only a higher one for 25. It found one for 1 of the 2 that had none.", "In 14 random cases with no spin in the narrower cells, VASP's r²SCAN+rVV10 gave the saddles' heights over their two ends within 0.008 eV of this program's on average (1.0% of their mean size), and 0.04 eV at worst."], "search": "The learned potential PET-MAD relaxed 56 starts, and then 32 changes to the lowest. The starts brought the free molecule down onto the layer or into a hole in it, or took its poses from the clean face, so a lower form may lie behind a barrier. Some were set aside, as it broke up (1 start). Another learned potential relaxed the lowest again. DFT relaxed 5 of the proposed structures.", "reaction": "H2(g) → H2*", "its_energy_eV": {"covered": {"rev-vdW-DF2": -0.09, "r²SCAN+rVV10": -0.09, "optB88-vdW": -0.11, "RPBE": 0.01, "range": "0.12 eV, of values near zero (0.02 eV without RPBE)", "signs": "too near zero to tell"}, "clean": {"rev-vdW-DF2": -0.05, "r²SCAN+rVV10": -0.06, "optB88-vdW": -0.06, "RPBE": 0.02}}, "rise_from_the_clean_face_eV": {"rev-vdW-DF2": -0.04, "r²SCAN+rVV10": -0.04, "optB88-vdW": -0.05, "RPBE": -0.01, "range": "0.04 eV, of values near zero (0.01 eV without RPBE)", "signs": "too near zero to tell"}, "in_rev-vdW-DF2": {"bonded": "it lies clear of the slab", "bonded_on_the_clean_face": "no bond to the slab", "bonds_to_the_slab_Å": "none, and the nearest contact is 3.35 Å", "own_bonds_Å": {"H1–H2": 0.76}, "bader_charge_e": -0.01, "bader_charges_e": {"H1": -0.03, "H2": 0.01}, "work_function_eV": {"the_layer_alone": 4.25, "with_it": 4.25}, "wavenumbers_cm-1": "77 89 138 265 277 4219", "to_the_nearest_spectators_Å": ["H2–H(l) 2.69", "H2–H(l) 2.71"], "structure_Å": "H1 0.00 0.00 3.69; H2 0.05 0.19 2.96; H(l) 0.91 -2.27 2.33; H(l) -1.97 -1.55 2.46"}, "notes": ["Some of the clean face's values are from a cell of another width."], "run_times": ["a search for a fragment's layers with the learned potential PET-MAD (262 atoms): 4,219 s on 16 vCPUs (AMD EPYC).", "anneals by molecular dynamics, and relaxations with a learned potential, and not DFT (182 atoms): 118 s on one shared H100.", "relaxations with a learned potential, and not DFT, 2 runs (182 to 184 atoms): 2 s each on one shared H100.", "rev-vdW-DF2 relaxation of a slab in our DFT code, 10 runs (182 to 184 atoms): 279 to 1,712 s each on 16 vCPUs (AMD EPYC, Intel Xeon).", "a run of our DFT code that needed more memory, 3 runs (182 to 184 atoms): 237 to 380 s each on 16 vCPUs (AMD EPYC).", "rev-vdW-DF2 single point on a slab in our DFT code, with a search for lower electronic states, 3 runs (182 to 184 atoms): 706 to 2,561 s each on 32 vCPUs (AMD EPYC, Intel Xeon).", "a search for a fragment's poses with the learned potential PET-MAD (152 atoms): 260 s on 16 vCPUs (AMD EPYC).", "a search for a fragment's poses among spectators with the learned potential PET-MAD (184 atoms): 536 s on 16 vCPUs (Intel Xeon).", "r²SCAN+rVV10 single point on a slab in our DFT code, with a search for lower electronic states, 2 runs (182 to 184 atoms): 803 to 966 s each on 16 vCPUs (AMD EPYC, Intel Xeon).", "optB88-vdW single point on a slab in our DFT code, with a search for lower electronic states, 2 runs (182 to 184 atoms): 464 to 929 s each on 16 vCPUs (Intel Xeon).", "RPBE single point on a slab in our DFT code, with a search for lower electronic states, 2 runs (182 to 184 atoms): 256 to 271 s each on 16 vCPUs (AMD EPYC, Intel Xeon).", "rev-vdW-DF2 single point on a slab in our DFT code, with a search for lower electronic states (182 atoms): 318 s on 16 vCPUs (Intel Xeon).", "rev-vdW-DF2 force constants of an adsorbate by finite differences in our DFT code (184 atoms): 598 s on 16 vCPUs (AMD EPYC)."]}